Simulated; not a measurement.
{"formula": "Pr2AlGe6", "space_group": "C2/m", "property": "surface energy and work function", "of": {"face": "(1 1 0)", "termination": "2 Ge, with Ge at 0.77 Å beneath it as cut"}, "method": {"name": "r²SCAN on a slab", "program": "our DFT code", "known_error": "In our r²SCAN tests, work functions were 0.2 eV too low on average and up to 0.7 (37 faces of 16 crystals), and five elements' mean surface energies within 21% of measurement; compounds' are untested."}, "notes": ["The surface stress is rough: in our test on one face of a metal, it went from 0.8 to 1.9 N/m with the mesh and the thickness.", "The cut parts a slightly buckled plane of atoms, and a face that ends in the whole plane can have very different values.", "The cut breaks 15.5 Pr–Ge (3.15 to 3.40 Å), 6.2 Al–Ge (2.58 to 2.67 Å), 4.6 Ge–Ge (2.48 to 2.59 Å) and 3.1 Pr–Al (3.40 Å) bonds per nm², for the two new faces together.", "The slab is bare and stoichiometric. A learned potential (PET-OMat) chose its cut and starting positions, from which r²SCAN relaxed it. A reconstruction may have been missed, and no other thickness was tried.", "The remaining notes are on the crystal's structure and ground state.", "Pr is calculated as trivalent, with its 4f electrons held in the core, so their moment and levels are left out. Its PAW file is pslibrary's, regenerated with an added f projector that was set by agreement with VASP."], "caution": "Some of these results are doubtful; see the notes after them.", "structure": {"cell": {"a": 8.359, "b": 8.772, "c": 10.779, "beta": 101.61}, "sites": [["Pr", "8j", 0.0867, 0.2475, 0.3361], ["Al", "4i", 0.1994, 0, 0.8054], ["Ge", "4i", 0.0705, 0, 0.1128], ["Ge", "4i", 0.1456, 0, 0.5637], ["Ge", "4i", 0.3624, 0, 0.4195], ["Ge", "4i", 0.489, 0, 0.1134], ["Ge", "8j", 0.2195, 0.2882, 0.8868]], "relaxed_in": "r²SCAN", "starting_structure": "a calculated one from the Materials Project", "slab": {"atoms": 36, "thickness_A": 12.0, "surface_cell": {"a": 6.06, "b": 10.78, "gamma": 98.0}}}, "values": {"surface_energy_J_per_m2": 0.94, "work_function_eV": 4.07, "tensile_surface_stress_averaged_over_directions_N_per_m": 1.3, "outer_atoms_move_out_from_slab_middle_A": {"Ge": -0.17}}, "ground_state": {"method": "r²SCAN", "program": "our DFT code", "energy_above_hull_meV_per_atom": 19, "magnetic_order_without_4f_moments": "none"}, "notes_on_the_results": {"notes": ["Relaxing forms new Ge–Ge bonds of 2.57 Å in place of severed ones.", "It moves Ge atoms by up to 1.6 Å, so the values are of a face that has rearranged, and may no longer end as it was cut.", "Another cut of this face gives 0.86 J/m², as the mean of its two sides.", "Another cut of this face gives 0.92 J/m², as the mean of its two sides."]}, "run_times": {"this_property": ["The learned potential PET-OMat, first guess at the structure, which DFT may not use (18 atoms): 10 s on 4 vCPUs (AMD EPYC).", "The learned potential PET-OMat, screening and relaxations of candidate slabs, 3 runs (at most 112 atoms): from 2.5 min (1 face) to 6.4 min (14 faces) on 16 vCPUs (Intel Xeon), summing to 11 min.", "Our DFT code, r²SCAN relaxation in a fixed cell, 6 runs (cell with vacuum): from 50 s (36 atoms, 24 k-points, 6 steps) to 6.3 min (72 atoms, 12 k-points, 8 steps) on 16 vCPUs, summing to 18 min.", "Our DFT code, r²SCAN single point, 10 runs: from 33 s (18 atoms, 81 k-points, cell with vacuum) to 2.8 min (36 atoms, 54 k-points, cell with vacuum) on 16 vCPUs, summing to 16 min.", "Together these used 12 vCPU-hours.", "These runs were for 6 cuts of its faces together."]}}